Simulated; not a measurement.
{"formula": "Sr2H3B5O11", "space_group": "C2", "property": "band gap", "method": {"name": "HSE06, without phonons or spin–orbit coupling, but for the values that name the coupling", "program": "dft"}, "notes": ["HSE06's band edges were sought on its k-mesh, at points where the ground state's bands lie at or near their edges, and where its own levels pointed to a narrower gap. So a place that symmetry doesn't fix is usually taken from those bands, and is only rough.", "Coordinates of k are in the reciprocal axes of the conventional cell."], "structure": {"cell": {"a": 10.231, "b": 8.017, "c": 6.384, "beta": 127.71}, "sites": [["Sr", "4c", 0.2033, 0, 0.9139], ["H", "2a", 0, 0.7256, 0], ["H", "4c", -0.0151, 0.6922, 0.7147], ["B", "2b", 0, 0.3839, 0.5], ["B", "4c", 0.0736, 0.2167, 0.2546], ["B", "4c", 0.2327, 0.4688, 0.4922], ["O", "2a", 0, 0.1391, 0], ["O", "4c", 0.0527, 0.2915, 0.7358], ["O", "4c", 0.0679, 0.7246, 0.8969], ["O", "4c", 0.1435, 0.4935, 0.5838], ["O", "4c", 0.1455, 0.0754, 0.4518], ["O", "4c", 0.2012, 0.3399, 0.3257]], "relaxed_in": "r²SCAN", "starting_structure": "a measured one from the Crystallography Open Database"}, "values": {"band_gap_eV": 7.38, "gap_type": "indirect", "valence_top_at": "near k = (0.13, 0, −0.38)", "conduction_bottom_at": "Γ", "least_direct_gap_eV": 7.47, "least_direct_gap_at": "Γ", "band_gap_with_spin_orbit_eV": 7.38}, "ground_state": {"method": "r²SCAN", "program": "dft", "energy_above_hull_meV_per_atom": 0, "band_gap_eV": 6.18, "magnetic_order": "none"}, "notes_on_the_results": {"notes": ["Spin–orbit coupling doesn't change the gap in r²SCAN on this structure, and so is taken not to change HSE06's."], "on_the_method": {"known_error": "In our tests on 19 crystals other than halides to which it gave over 6 eV, HSE06 missed the measured gap, mostly an edge of absorption, by 0.65 eV on average, and was usually too narrow."}}, "run_times": {"this_property": ["HSE06 single point with band energies (21 atoms, 3×3×3 k-mesh, bands at 6 k-points): 27 s on 16 vCPUs (AMD EPYC).", "r²SCAN+SOC single point with band energies (21 atoms, 45 k-points, with a search for the band edges over many further k-points): 48 s on 16 vCPUs (AMD EPYC).", "Together these used 20 vCPU-minutes.", "Of these, the runs added for a study of the band edges with spin–orbit coupling (methods run: r²SCAN+SOC) used 13 vCPU-minutes.", "A calculation may also rest on runs that weren't added for it."]}}